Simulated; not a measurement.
{"formula": "ZrCo6As4", "space_group": "P-6m2", "property": "relaxed structure and formation energy", "method": {"name": "r²SCAN", "program": "dft", "known_error": "On magnetic metals in our tests, it missed measured formation enthalpies by 0.08 eV per atom and volumes by 2% on average. Its competing phases and elements may have used any of our builds. Put on one zero, their energies agreed within 0.13 meV per atom in nine of ten, but about one magnetic run in fifty ended in another state."}, "notes": ["A learned potential took the relaxation's first steps, and DFT finished it. No distortion of lower symmetry was looked for, except any that an order of spins or orbitals brings, so the crystal may be unstable against one.", "The hull is built from a list of measured and predicted phases of these elements, in the same method. Most of those were relaxed by a learned potential and then loosely by DFT, which in a few left the potential's cell as it was.", "In our tests the cohesive energies of 22 transition metals missed by 0.4 eV per atom on average, and a compound carries its elements' errors in proportion.", "The states at the Fermi level are averaged over about 0.1 eV.", "A label such as Co1 counts that element's sites, in the structure's order.", "The formation energy is relative to ω-Zr (lower in r²SCAN than its usual form), ferromagnetic fcc Co (lower in r²SCAN than its usual form) and black As (not its usual form).", "Our list of phases has no other structure of this formula, so none was compared.", "r²SCAN puts the magnetic metals Cr, Fe and Co too low in energy beside many of their compounds, so one that has been made can seem unstable, most of all where that element is among its competing phases. In our tests, the formation energies of CoSb, Co₂P, Zr₂Co, HfCo₂, FeGe, FeSi and Cr₃Si lay about 0.1 to 0.2 eV per atom above measured ones, but those of Pt's alloys with Cr or Fe (CrPt₃, FePt, FePt₃ and Fe₃Pt) lay about as far below.", "r²SCAN can give a metal moments that are too large, or that the real one lacks, and can choose the wrong order."], "caution": "Some of these results are doubtful; see the notes after them.", "values": {"formation_energy_eV_per_atom": -0.295, "energy_above_hull_meV_per_atom": 61, "cohesive_energy_eV_per_atom": 4.43, "band_gap_eV": 0.0, "states_at_fermi_level_per_eV_per_atom": 0.33, "unenhanced_sommerfeld_coefficient_mJ_per_K2_per_mol_of_atoms": 0.78, "density_g_per_cm3": 8.65, "volume_Å3_per_atom": 12.99, "magnetic_order": "antiferromagnetic", "kind_of_order_is_decided_in_this_method": false, "net_moment_μB_per_formula_unit": 0.0, "dimensions_of_bonding": 3, "is_polar": false, "nearest_neighbours_Å": {"Co–As": 2.27, "Zr–As": 2.84}, "neighbours": {"Zr": "6 As at 2.84 Å, 6 Co at 2.96 Å and 2 Zr at 3.62 Å [ZrAs₆ trigonal prism; 6 more Co at 3.40 Å]", "Co1": "5 As (1 at 2.34 and 4 at 2.44 Å) and 6 Co (2 at 2.70 and 4 at 2.74 Å)", "Co2": "4 As (2 at 2.27 and 2 at 2.39 Å), 6 Co (2 at 2.69 and 4 at 2.74 Å) and 2 Zr at 2.96 Å [CoAs₄ tetrahedron, angles 99 to 113°]", "As1": "9 Co (3 at 2.34 and 6 at 2.39 Å)", "As2": "6 Co (2 at 2.27 and 4 at 2.44 Å) and 2 Zr at 2.84 Å"}, "lowest_mixture_of_other_formulas": [{"formula": "CoAs2", "space_group": "P2_1/c", "share_of_atoms": 0.409, "formation_energy_eV_per_atom": -0.277, "structure_is_from": "the Materials Project"}, {"formula": "Co", "share_of_atoms": 0.318}, {"formula": "ZrCoAs", "space_group": "F-43m", "share_of_atoms": 0.273, "formation_energy_eV_per_atom": -0.89, "structure_is_by_analogy": true}], "energy_above_that_mixture_meV_per_atom": 61}, "structure": {"cell": {"a": 6.748, "c": 3.624}, "sites": [["Zr", "1a", 0, 0, 0], ["Co", "3j", 0.5335, 0.4665, 0], ["Co", "3k", 0.2005, 0.7995, 0.5], ["As", "1c", "1/3", "2/3", 0], ["As", "3k", 0.8131, 0.1869, 0.5]], "relaxed_in": "r²SCAN", "before_relaxation": {"source": "a calculated one from the Alexandria database", "space_group": "P-6m2", "cell": {"a": 6.782, "c": 3.613}, "sites": [["Zr", "1a", 0, 0, 0], ["Co", "3j", 0.5344, 0.4656, 0], ["Co", "3k", 0.1991, 0.8009, 0.5], ["As", "1c", "1/3", "2/3", 0], ["As", "3k", 0.8116, 0.1884, 0.5]]}}, "notes_on_the_results": {"notes": ["Through its 6 As, Zr shares faces with 2 Zr, edges with 12 Co, and corners with 12 Co. Through its 5 As, Co1 shares edges with 2 Zr and 8 Co, and corners with 4 Zr and 12 Co (Co–As–Co 120 to 135°). Through its 4 As, Co2 shares edges with 2 Zr and 6 Co, and corners with 14 Co (Co–As–Co 99 to 142°).", "The relaxed crystal is itself among the listed phases, one from Alexandria.", "The magnetic order is undecided, since the lowest states are too close to rank with confidence.", "In its magnetic order, a distortion shifts atoms by up to 0.01 Å, which is averaged out in the structure that is given."]}, "run_times": {"relaxation_and_ground_state": ["The learned potential PET-OMat, first guess at the structure, which DFT may not use (11 atoms): 6 s on 4 vCPUs (AMD EPYC).", "r²SCAN single point, 4 runs (11 atoms): from 13 s (396 k-points, light settings) to 28 s (396 k-points, spin-polarised, light settings) on 4 vCPUs (AMD EPYC), summing to 91 s.", "r²SCAN single point, 15 runs (spin-polarised): from 17 s (11 atoms, 396 k-points, light settings) to 69 s (22 atoms, 448 k-points) on 16 vCPUs (AMD EPYC), summing to 7.9 min.", "r²SCAN relaxation, 2 runs (spin-polarised): 21 s (11 atoms, 396 k-points, 5 steps) and 53 s (22 atoms, 150 k-points, 6 steps) on 16 vCPUs (AMD EPYC).", "r²SCAN single point, with its SCF unconverged (11 atoms, 396 k-points, spin-polarised, light settings): 5.2 min on 4 vCPUs (AMD EPYC).", "r²SCAN single point, 2 runs (11 atoms, 396 k-points, spin-polarised, light settings): 79 s to 3.2 min each on 16 vCPUs (AMD EPYC).", "r²SCAN single point with band energies (22 atoms, 448 k-points, bands at 167 k-points, spin-polarised): 2.3 min on 16 vCPUs (AMD EPYC).", "Together these used 4.7 vCPU-hours."]}}